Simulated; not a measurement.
{"reaction": "[Ti(OH)₄(H₂O)₂] + C₆H₆O ⇌ [Ti(C₆H₅O)(OH)₃(H₂O)] + 2 H₂O", "what": "Exchange of hydroxide, oxide or water for C₆H₆O, to give Ti(IV) with 1 × phenolate, at a net charge of 0", "ligand": {"name": "phenolate", "as_a_neutral_molecule": "C₆H₆O", "SMILES_without_its_movable_protons,_and_with_its_donors_numbered": "[O-:1]c1ccccc1"}, "about": "An equilibrium in water at 25 °C and infinite dilution, of the sort that decides what wet etches, cleans and polishes dissolve and keep in solution. A complex here has one central atom, and is given in its lowest form found, with whatever number of bound waters that has. Ions and ligands are crossed to fill series, so many of these species would really precipitate, polymerise or react further, or form too slowly to be seen, and none of that is considered.", "series": ["Exchange of hydroxide, oxide or water for C₆H₆O, to give M(IV) with 1 × phenolate, at a net charge of 0", "Exchange of hydroxide, oxide or water for L, with a charge of 0, to give Ti(IV) with 1 × L, at a net charge of 0", "Exchange of hydroxide, oxide or water for C₆H₆O, to give Ti(IV) with n × phenolate, at a net charge of 0", "Exchange of hydroxide, oxide or water for C₆H₆O, to give Ti(IV) with 1 × phenolate, at a net charge of q"], "method": {"solvent": "There are two models of the water, both inside a continuum. The fuller one gives each solute 12 explicit outer waters, beyond any that are bound to its centre. The other has no outer waters. The continuum has no hydrogen bonds, and hydrates small or highly charged ions too weakly, so without outer waters a reaction that neutralises charge is often too favourable by many powers of ten.", "structures": "The learned potential OrbMol-v2, with a cheap continuum and corrections from DFT, searched the number of bound waters, the donors, the protons' places, the shape and the conformation. The lowest forms were then relaxed in B3LYP-D4 by PySCF, in C-PCM water with SMD's radii, with def2-SVP on H to F, def2-TZVP on heavier atoms (less the main groups' f functions), and diffuse functions on N, chalcogens and halogens. They were ranked by their free energy in ωB97M-V, the main method, less 8 kJ/mol for each bound water, which is our estimate of its gain from outer waters. The lowest was given outer waters, as were any close second and any likely form with one or two more bound waters, which may last only among outer ones. The lowest of those was then taken, by that method and the potential's vibrations, or by DFT's own where those were in doubt. It's used in every method. The model with no outer waters uses the form from which that cluster was begun, which needn't be its own lowest. Except under its clusters, a species is described below as it is with no outer waters.", "outer_waters": "The learned potential searched about 250 arrangements of the outer waters on that form, and B3LYP-D4 relaxed the whole of the likeliest cluster in which the solute keeps its protons and ligands. Its vibrations are from one-sided differences of DFT's forces, less the potential's estimate of their anharmonic error. A solute X has the chemical potential of X(H₂O)₁₂, less that of (H₂O)₁₂ at a twelfth of the liquid's concentration. One minimum so stands for the liquid's many arrangements. Bound waters may come off as it relaxes, which leaves more than 12 outer ones, and those further ones are subtracted at water's own chemical potential. The solute's conformation isn't searched again among the waters, so it may keep an inner hydrogen bond that they would really open. A free ligand, or an ion with only water's ligands, usually has the mean of two or three independent searches. Any CCSD(T) value with outer waters is ωB97M-V's, plus what CCSD(T) changes in the reaction without them, in which each proton is for this counted as H₃O⁺ less H₂O. There is none if a species has another form among the waters.", "free_energies": "All methods share the terms for nuclear motion: a rigid rotor with B3LYP-D4's unscaled harmonic vibrations, from differences of its forces, with Grimme's free-rotor entropy for modes under about 100 cm⁻¹. Small imaginary wavenumbers, which waters' nearly free turns often give, count as real. The terms include the spin's multiplicity and the symmetry number, which for a complex and its clusters is that of its donors on the nearest ideal polyhedron, halved if it's chiral and its ligand isn't. A linear complex has the whole molecule's, if that is larger. Other forms, conformers and orbital degeneracy aren't counted. Solutes are at 1 mol/L, and water is the pure liquid.", "stand_ins": "So it searched again, with a closed-shell element standing in for the centre, for the outer waters of [Ti(OH)₄(H₂O)₂], and for the outer waters of [Ti(C₆H₅O)(OH)₃(H₂O)]. DFT relaxed both results with the real element, and the second was taken if it was clearly lower or a new form.", "energies": "Final energies are single points by PySCF, in the def2-TZVPD basis with density fitting, in SMD's continuum of water at 25 °C, with SMD18's radii for Br and I and at least 2 Å for each metal. Elements past Kr have def2's scalar-relativistic core potentials, and there is no other relativity, no spin–orbit coupling and no counterpoise correction. The second continuum is C-PCM, with 1.2 times the van der Waals radii (1.32 Å for H, and at least 2.4 Å for metals) and no surface tensions. The values in a vacuum are on the same structures. There most ions with two or more negative charges don't bind their last electrons, which only the basis holds in. CCSD(T) is a composite estimate of its basis limit in a vacuum, with ωB97M-V's solvation energy added: Hartree–Fock in quadruple zeta, MP2's correlation extrapolated from triple and quadruple zeta (both by PySCF), and Psi4's DLPNO-CCSD(T) less its local MP2 in triple zeta, with its normal cut-offs, but for a tight one on pairs and looser ones on triples. The bases are jun-cc-pV(n+d)Z for H, B to F and Al to Cl, cc-pwCVnZ for the d block, and aug-cc-pwCVnZ less its highest diffuse shell for the heavier p block, with core potentials from Cu on. The d block's outer cores and the heavier p block's d shells are correlated, and other cores are frozen. On 14 small reactions of ours, the local approximation was 0.014 eV (0.6% of their mean size) from canonical CCSD(T) on average, and at most 0.04 eV (3%), and bound every complex a little too weakly. The local approximation can err more for a metal's oxo ions than for other species. On seven such reactions it was within 0.04 eV of canonical CCSD(T) for four, and off by 1.0, 2.2 and 2.3 powers of ten for the rest, the last being for HMnO₄'s pKa with no outer waters, which it puts at −2.0 against the canonical −4.3 (about 50% off).", "water": "With outer waters, a water molecule's chemical potential is the step from (H₂O)₁₂ to (H₂O)₁₃, by the means of about 16 searches of each. Without them, it's that of one molecule in the continuum, at 55.34 mol/L.", "properties": "Charges, spins and Wiberg's bond orders are of ωB97M-V's orbitals in SMD, in intrinsic atomic orbitals that are built on the free atoms' Hartree–Fock orbitals. The frontier levels are that calculation's too, where the lowest empty one is often a diffuse state, and the dipole is about the centre of mass.", "tests": "Of 464 species that were searched again with twice the starts, 13 came out over 14 kJ/mol lower with outer waters, which is 2.5 powers of ten in a constant, and 13 as much higher. The largest fall was 25 kJ/mol. Of 925 searches of outer waters on ions that had several, 1 ended over 25 kJ/mol above their middle one, or the lower of two. Such a stray is left out, but wouldn't be noticed in a complex with a ligand, which nearly always has only one. In 189 reactions with no outer waters, ωB97M-V/def2-QZVPPD was 2.9 kJ/mol from the main method on average (4.2% of their free energies' mean size). In 189 reactions with no outer waters, ωB97M-V by Psi4 was 0.9 kJ/mol from the main method on average (1.3% of their free energies' mean size).", "runs": "The runs below include those on rival forms, whose warnings needn't apply to the forms that are used."}, "results": [{"model": "with 12 outer waters", "equation": "[Ti(OH)₄(H₂O)₂] + C₆H₆O ⇌ [Ti(C₆H₅O)(OH)₃(H₂O)] + 2 H₂O", "known_error": "We found too few measured constants of this sort to check it. As a rough guide, this is the check of our binding constants. Against 553 binding constants that were measured, or follow from measured constants, ωB97M-V's values with 12 outer waters were 2.5 powers of ten off on average (50% of their mean size), with a mean error of +1.8.", "scatter": "Independent searches of one solute's outer waters scatter by about 6 kJ/mol, which here is a standard deviation of about 1.4 in the value.", "log₁₀ K of exchange": {"ωB97M-V": 3.4, "PBE0-D3(BJ)": 4.4, "r²SCAN-D4": 3.3, "CCSD(T)": 4.4}, "agreement": "The 4 methods agree in sign, and span 1.1, or 32% of ωB97M-V's value. They share the structures and the model of the water, whose errors aren't in that spread."}, {"model": "with no outer waters", "equation": "[Ti(OH)₄(H₂O)₂] + C₆H₆O ⇌ [Ti(C₆H₅O)(OH)₃(H₂O)] + 2 H₂O", "known_error": "We found too few measured constants of this sort to check it. As a rough guide, this is the check of our binding constants. Against 553 binding constants that were measured, or follow from measured constants, ωB97M-V's values with no outer waters were 9.3 powers of ten off on average (185% of their mean size), with a mean error of +9.3.", "log₁₀ K of exchange": {"ωB97M-V": 1.8, "PBE0-D3(BJ)": 3.3, "r²SCAN-D4": 1.9, "LC-ωPBE-D3(BJ)": 3.0, "CCSD(T)": 2.8}, "agreement": "The 5 methods agree in sign, and span 1.5, or 83% of ωB97M-V's value. They share the structures and the model of the water, whose errors aren't in that spread.", "in_another_continuum": {"ωB97M-V in C-PCM": 1.5}}], "free_energy's_parts_kJ_per_mol": {"ωB97M-V energy in a vacuum": -24.0, "ωB97M-V SMD solvation": 24.5, "B3LYP-D4 nuclear motion, with spin and symmetry": -10.6, "total with no outer waters": -10.1, "ωB97M-V change to the model with outer waters": -9.3, "total with 12 outer waters": -19.4}, "species": [{"species": "[Ti(OH)₄(H₂O)₂]", "spin": "singlet", "coordination_number": 6, "shape": "distorted octahedral", "opposite_each_other": ["H₂O and OH", "H₂O and OH", "OH and OH"], "bonds_to_the_centre": [{"donor": "OH", "B3LYP-D4_lengths_Å": [1.843, 1.851, 1.873, 1.9], "ωB97M-V_bond_orders": [0.96, 0.92, 0.86, 0.77]}, {"donor": "H₂O", "B3LYP-D4_lengths_Å": [2.32, 2.424], "ωB97M-V_bond_orders": [0.22, 0.17]}], "ωB97M-V_charges_e": {"Ti": 1.49, "OH, on average": -0.43, "H₂O, on average": 0.12}, "most_positive_proton": {"on": "O", "ωB97M-V_charge_e": 0.427, "B3LYP-D4_bond_length_Å": 0.97}, "ωB97M-V_levels_eV": {"highest filled": -10.737, "lowest empty": 0.595}, "ωB97M-V_dipole_D": 10.85, "ωB97M-V_SMD_solvation_energy_kJ_per_mol": -156.3, "CCSD_T1_diagnostic": 0.0224, "B3LYP-D4_zero_point_energy_kJ_per_mol": 260.5, "symmetry_number": 2, "searched": {"relaxations by the learned potential": 264, "constitutions ranked by DFT": 17, "forms that DFT began to relax": 7}, "other_forms": [{"form": "[Ti(OH)₄]", "spin": "singlet", "shape": "tetrahedral", "donors": {"OH": 4}, "free_energy_above_it_with_no_outer_waters_kJ_per_mol": {"ωB97M-V": -23.2, "PBE0-D3(BJ)": -31.7, "r²SCAN-D4": -17.3, "LC-ωPBE-D3(BJ)": -33.4}}, {"form": "[Ti(OH)₄(H₂O)]", "spin": "singlet", "shape": "trigonal bipyramidal", "donors": {"OH": 4, "H₂O": 1}, "free_energy_above_it_with_no_outer_waters_kJ_per_mol": {"ωB97M-V": -15.1, "PBE0-D3(BJ)": -18.9, "r²SCAN-D4": -11.7, "LC-ωPBE-D3(BJ)": -19.8}}], "forms_compared_with_outer_waters": {"about": "Each is from its own search, and as DFT left it. Their free energies are by ωB97M-V and the learned potential's vibrations, and are unsure by about 10 kJ/mol. ", "forms": [{"form": "[Ti(OH)₄(H₂O)₂]", "spin": "singlet", "shape": "octahedral", "donors": {"OH": 4, "H₂O": 2}, "free_energy_kJ_per_mol": 0}, {"form": "[Ti(OH)₄(H₂O)]", "spin": "singlet", "shape": "trigonal bipyramidal", "donors": {"OH": 4, "H₂O": 1}, "free_energy_kJ_per_mol": 0}, {"form": "[Ti(OH)₄]", "spin": "singlet", "shape": "tetrahedral", "donors": {"OH": 4}, "free_energy_kJ_per_mol": 4}]}, "its_clusters_with_outer_waters": [{"hydrogen_bonds_given_to_the_outer_waters": 8, "hydrogen_bonds_taken_from_them": 6, "ωB97M-V_charge_on_them_e": 0.03, "B3LYP-D4_bonds_to_the_centre_Å": {"OH": [1.845, 1.846, 1.859, 1.969], "H₂O": [2.232, 2.536]}, "ωB97M-V_chemical_potential_less_that_with_no_outer_waters_kJ_per_mol": 7.1}, {"hydrogen_bonds_given_to_the_outer_waters": 6, "hydrogen_bonds_taken_from_them": 6, "ωB97M-V_charge_on_them_e": 0.01, "B3LYP-D4_bonds_to_the_centre_Å": {"OH": [1.823, 1.834, 1.872, 1.958], "H₂O": [2.372, 2.415]}, "ωB97M-V_chemical_potential_less_that_with_no_outer_waters_kJ_per_mol": -1.8}]}, {"species": "C₆H₆O", "spin": "singlet", "most_positive_proton": {"on": "O", "ωB97M-V_charge_e": 0.419, "B3LYP-D4_bond_length_Å": 0.97}, "ωB97M-V_most_negative_donor's_charge_e": -0.57, "ωB97M-V_levels_eV": {"highest filled": -8.625, "lowest empty": 1.173}, "ωB97M-V_dipole_D": 1.96, "ωB97M-V_SMD_solvation_energy_kJ_per_mol": -23.2, "CCSD_T1_diagnostic": 0.0111, "B3LYP-D4_zero_point_energy_kJ_per_mol": 273.9, "symmetry_number": 1, "searched": {"relaxations by the learned potential": 132, "constitutions ranked by DFT": 1, "forms that DFT began to relax": 1}, "its_clusters_with_outer_waters": [{"hydrogen_bonds_given_to_the_outer_waters": 1, "hydrogen_bonds_taken_from_them": 2, "ωB97M-V_charge_on_them_e": 0.02, "ωB97M-V_chemical_potential_less_that_with_no_outer_waters_kJ_per_mol": 15.0}, {"hydrogen_bonds_given_to_the_outer_waters": 1, "hydrogen_bonds_taken_from_them": 2, "ωB97M-V_charge_on_them_e": 0.0, "ωB97M-V_chemical_potential_less_that_with_no_outer_waters_kJ_per_mol": 13.9}, {"hydrogen_bonds_given_to_the_outer_waters": 1, "hydrogen_bonds_taken_from_them": 2, "ωB97M-V_charge_on_them_e": 0.0, "ωB97M-V_chemical_potential_less_that_with_no_outer_waters_kJ_per_mol": 15.1}]}, {"species": "[Ti(C₆H₅O)(OH)₃(H₂O)]", "spin": "singlet", "coordination_number": 5, "shape": "distorted trigonal bipyramidal", "opposite_each_other": ["H₂O and OH"], "bonds_to_the_centre": [{"donor": "phenolic O of C₆H₅O", "B3LYP-D4_lengths_Å": [1.846], "ωB97M-V_bond_orders": [0.82]}, {"donor": "OH", "B3LYP-D4_lengths_Å": [1.834, 1.836, 1.851], "ωB97M-V_bond_orders": [0.98, 0.94, 0.89]}, {"donor": "H₂O", "B3LYP-D4_lengths_Å": [2.308], "ωB97M-V_bond_orders": [0.21]}], "ωB97M-V_charges_e": {"Ti": 1.51, "C₆H₅O": -0.45, "OH, on average": -0.4, "H₂O": 0.13}, "most_positive_proton": {"on": "O", "ωB97M-V_charge_e": 0.43, "B3LYP-D4_bond_length_Å": 0.971}, "ωB97M-V_levels_eV": {"highest filled": -8.523, "lowest empty": 0.481}, "ωB97M-V_dipole_D": 5.14, "ωB97M-V_SMD_solvation_energy_kJ_per_mol": -93.5, "CCSD_T1_diagnostic": 0.0201, "B3LYP-D4_zero_point_energy_kJ_per_mol": 411.4, "symmetry_number": 1, "searched": {"relaxations by the learned potential": 176, "constitutions ranked by DFT": 16, "forms that DFT began to relax": 9}, "other_forms": [{"form": "[Ti(C₆H₅O)(OH)₃]", "spin": "singlet", "shape": "tetrahedral", "donors": {"phenolic O of C₆H₅O": 1, "OH": 3}, "free_energy_above_it_with_no_outer_waters_kJ_per_mol": {"ωB97M-V": -4.7, "PBE0-D3(BJ)": -9.0, "r²SCAN-D4": -1.2, "LC-ωPBE-D3(BJ)": -10.1}}, {"form": "[Ti(C₆H₆O)(OH)₄]", "spin": "singlet", "shape": "trigonal bipyramidal", "donors": {"phenolic OH of C₆H₆O": 1, "OH": 4}, "free_energy_above_it_with_no_outer_waters_kJ_per_mol": {"ωB97M-V": 14.4, "PBE0-D3(BJ)": 18.1, "r²SCAN-D4": 20.0, "LC-ωPBE-D3(BJ)": 14.2}}], "B3LYP-D4_harmonic_wavenumbers_cm⁻¹": "19 35 66 87 126 144 170 181 190 219 233 238 250 254 276 289 348 424 469 473 488 527 533 576 599 622 634 659 663 684 709 783 845 895 929 999 1008 1022 1040 1086 1150 1162 1283 1310 1357 1476 1509 1586 1627 1642 3176 3181 3190 3195 3201 3749 3788 3792 3796 3824", "B3LYP-D4_atoms_Å": "Ti 0.000 0.000 0.000; O -0.738 0.560 -1.597; C -1.850 1.091 -2.142; C -1.749 1.816 -3.342; C -2.894 2.369 -3.919; C -4.146 2.209 -3.312; C -4.244 1.486 -2.117; C -3.106 0.926 -1.531; H -0.768 1.938 -3.807; H -2.807 2.931 -4.852; H -5.039 2.644 -3.768; H -5.216 1.354 -1.635; H -3.173 0.358 -0.600; O 1.604 0.835 0.396; O -0.752 2.044 0.764; O -1.047 -0.576 1.394; O 0.601 -1.654 -0.514; H 2.430 0.374 0.185; H -0.345 2.792 0.297; H -1.709 2.177 0.667; H -1.353 0.011 2.102; H 0.963 -1.844 -1.394", "forms_compared_with_outer_waters": {"about": "Each is from its own search, and as DFT left it. Their free energies are by ωB97M-V and the learned potential's vibrations, and are unsure by about 10 kJ/mol. ", "forms": [{"form": "[Ti(C₆H₅O)(OH)₃(H₂O)]", "spin": "singlet", "shape": "trigonal bipyramidal", "donors": {"phenolic O of C₆H₅O": 1, "OH": 3, "H₂O": 1}, "free_energy_kJ_per_mol": 0}, {"form": "[Ti(C₆H₅O)(OH)₃]", "spin": "singlet", "shape": "tetrahedral", "donors": {"phenolic O of C₆H₅O": 1, "OH": 3}, "free_energy_kJ_per_mol": 26}, {"form": "[Ti(C₆H₅O)(OH)₃(H₂O)₂]", "spin": "singlet", "shape": "octahedral", "donors": {"phenolic O of C₆H₅O": 1, "OH": 3, "H₂O": 2}, "free_energy_kJ_per_mol": 27}]}, "its_clusters_with_outer_waters": [{"hydrogen_bonds_given_to_the_outer_waters": 5, "hydrogen_bonds_taken_from_them": 4, "ωB97M-V_charge_on_them_e": 0.11, "B3LYP-D4_bonds_to_the_centre_Å": {"phenolic O of C₆H₅O": [1.888], "OH": [1.805, 1.847, 1.882], "H₂O": [2.179]}, "ωB97M-V_chemical_potential_less_that_with_no_outer_waters_kJ_per_mol": -10.1}], "the_first_cluster's_B3LYP-D4_atoms_Å": "Ti 0.000 0.000 0.000; O -0.675 0.699 -1.619; C -1.827 1.339 -1.936; C -1.792 2.685 -2.331; C -2.980 3.346 -2.651; C -4.208 2.678 -2.582; C -4.238 1.332 -2.193; C -3.055 0.660 -1.871; H -0.832 3.203 -2.372; H -2.945 4.397 -2.952; H -5.135 3.200 -2.829; H -5.190 0.799 -2.139; H -3.068 -0.387 -1.561; O 1.586 0.811 0.609; O -0.846 1.784 0.924; O -1.091 -0.890 1.130; O 0.828 -1.479 -0.734; H 2.437 0.325 0.455; H -0.488 2.676 0.674; H -1.826 1.890 0.929; H -1.796 -0.512 1.721; H 1.532 -1.373 -1.418; O 2.445 -2.750 1.104; H 2.661 -3.641 0.790; H 1.772 -2.408 0.465; O 2.892 -0.888 -2.488; H 2.461 -0.103 -2.908; H 3.186 -1.460 -3.212; O 2.092 2.948 -1.086; H 1.984 2.539 -1.971; H 1.939 2.200 -0.458; O -3.549 2.349 1.003; H -3.304 3.302 0.869; H -3.920 2.057 0.154; O -3.103 0.125 2.644; H -2.817 0.386 3.533; H -3.322 0.967 2.189; O 3.910 -0.568 0.106; H 3.583 -1.403 0.508; H 3.714 -0.679 -0.850; O 0.063 4.245 0.258; H 0.694 3.915 -0.422; H 0.651 4.504 1.013; O 1.914 4.724 2.222; H 1.920 3.794 2.557; H 2.659 4.757 1.579; O 3.795 4.701 0.143; H 3.285 4.043 -0.388; H 4.639 4.268 0.339; O -2.627 4.863 0.529; H -2.673 5.468 1.285; H -1.665 4.700 0.389; O 1.792 2.076 3.000; H 2.603 1.738 3.406; H 1.716 1.591 2.136; O 1.465 1.300 -3.251; H 0.632 1.072 -2.772; H 1.204 1.516 -4.158"}], "run_times": ["a search by a learned potential (OrbMol-v2, with a cheap continuum), with single points by B3LYP-D4 in C-PCM water in PySCF, 3 runs (3 to 18 atoms): 18 to 147 s each on 8 vCPUs (AMD EPYC).", "relaxation of the likeliest forms by B3LYP-D4 in C-PCM water, in PySCF, 3 runs (15 to 25 atoms): 50 to 650 s each on 8 vCPUs (AMD EPYC, Intel Xeon).", "a search by a learned potential (OrbMol-v2, with a cheap continuum), with single points and forces by B3LYP-D4 in C-PCM water in PySCF, 2 runs (18 to 28 atoms): 146 to 886 s each on 8 vCPUs (AMD EPYC, Intel Xeon).", "relaxation of the likeliest forms by B3LYP-D4 in C-PCM water, in PySCF, 2 runs (3 to 13 atoms): 17 to 45 s each on 4 vCPUs (AMD EPYC).", "vibrations by B3LYP-D4 in C-PCM water, in PySCF, 4 runs (3 to 13 atoms): 5 to 366 s each on 4 vCPUs (AMD EPYC).", "def2-TZVPD single points in PySCF, in four functionals in SMD water, and in ωB97M-V also in C-PCM and a vacuum, 11 runs (3 to 25 atoms): 11 to 1,661 s each on 4 vCPUs (AMD EPYC).", "vibrations by B3LYP-D4 in C-PCM water, in PySCF, 4 runs (15 to 22 atoms): 216 to 794 s each on 16 vCPUs (AMD EPYC).", "a search for forms with more bound waters by a learned potential (OrbMol-v2, with a cheap continuum), with single points by B3LYP-D4 in C-PCM water in PySCF, 2 runs (18 to 28 atoms): 66 to 254 s each on 8 vCPUs (AMD EPYC, Intel Xeon).", "a search of outer waters by a learned potential (OrbMol-v2, with a cheap continuum), 14 runs (45 to 61 atoms): 400 to 1,502 s each on 32 vCPUs (AMD EPYC, Intel Xeon).", "relaxation with outer waters by B3LYP-D4 in C-PCM water, in PySCF, 25 runs (45 to 61 atoms): 397 to 1,223 s each on 16 vCPUs (AMD EPYC, Intel Xeon).", "a search of outer waters by a learned potential (OrbMol-v2, with a cheap continuum), with a closed-shell stand-in for the centre, 11 runs (45 to 61 atoms): 612 to 1,846 s each on 32 vCPUs (AMD EPYC, Intel Xeon).", "def2-TZVPD single points in PySCF, in three functionals in SMD water, 11 runs (45 to 51 atoms): 775 to 1,201 s each on 16 vCPUs (AMD EPYC).", "vibrations with outer waters by B3LYP-D4 in C-PCM water, in PySCF, 10 runs (49 to 58 atoms): 1,324 to 2,455 s each on 32 vCPUs (AMD EPYC, Intel Xeon).", "def2-TZVPD single points in PySCF, in three functionals in SMD water, 3 runs (55 to 61 atoms): 1,089 to 1,473 s each on 32 vCPUs (AMD EPYC)."]}